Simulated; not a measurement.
{"formula": "TlAgPuTe3", "space_group": "Cmcm", "property": "relaxed structure and formation energy", "method": {"name": "r²SCAN+rVV10", "program": "dft", "known_error": "On compounds of Pa to Cm in our tests, with or without rVV10, it missed over 50 measured formation enthalpies by 0.07 to 0.08 eV per atom and 147 volumes by 2.2% on average."}, "notes": ["A learned potential took the relaxation's first steps, and DFT finished it. No distortion of lower symmetry was looked for, except any that an order of spins or orbitals brings, so the crystal may be unstable against one.", "The values with spin–orbit coupling rest on a further run, with no atom moved and the spins started along c. All the others leave it out. With Pa to Cm we haven't tested the coupling's effect on the formation energy against measurement, and it can differ much between functionals and between programs.", "The hull is built from a list of measured and predicted phases of these elements, in the same method. Most of those were relaxed by a learned potential and then loosely by DFT, which in a few left the potential's cell as it was.", "In our tests the cohesive energies of 22 transition metals missed by 0.4 eV per atom on average, and a compound carries its elements' errors in proportion.", "In our tests the cohesive energies of Th to Cm missed by up to 1 eV per atom.", "Without spin–orbit coupling, which lowers free atoms of Tl, Pb, Bi and Po, the cohesive energy is too high.", "The density takes Pu's mass number as 244.", "A label such as Te1 counts that element's sites, in the structure's order.", "The formation energy is relative to hcp Tl, fcc Ag, distorted δ-Pu (not its usual form, antiferromagnetic in r²SCAN+rVV10, unlike the real metal) and trigonal Te.", "Our list of phases has no other structure of this formula, so none was compared.", "A partly filled 5f shell has several states in r²SCAN, and a calculation can end in one that is up to 0.1 eV per atom above the lowest, with another gap and another ranking of the magnetic orders.", "The moments on plutonium are the spins alone, without the orbital moment, which opposes the spin and is usually as large or larger. The real moments on plutonium, and their order, may be quite different, or they may vanish. With five 5f electrons plutonium's real moment is about 1 μB at most, and with six it is zero, so a larger spin here doesn't mean a larger real moment.", "Plutonium has no stable isotope, so this crystal is radioactive.", "Its gap is called direct or indirect in the zone of the magnetic cell, which is twice as large as the crystal's primitive cell and folds its bands.", "r²SCAN+rVV10 can choose the wrong magnetic order, or give one to a crystal that really has none."], "caution": "Some of these results are doubtful; see the notes after them.", "structure": {"cell": {"a": 4.422, "b": 14.91, "c": 11.4}, "sites": [["Tl", "4c", 0, 0.2415, 0.25], ["Ag", "4c", 0, 0.5372, 0.25], ["Pu", "4a", 0, 0, 0], ["Te", "4c", 0, 0.9215, 0.25], ["Te", "8f", 0, 0.3612, 0.5473]], "relaxed_in": "r²SCAN+rVV10", "before_relaxation": {"source": "a calculated one from the Alexandria database", "space_group": "Cmcm", "cell": {"a": 4.436, "b": 15.379, "c": 11.35}, "sites": [["Tl", "4c", 0, 0.2386, 0.25], ["Ag", "4c", 0, 0.5344, 0.25], ["Pu", "4a", 0, 0, 0], ["Te", "4c", 0, 0.9205, 0.25], ["Te", "8f", 0, 0.365, 0.5461]]}}, "values": {"formation_energy_eV_per_atom": -0.718, "energy_above_hull_meV_per_atom": 22, "cohesive_energy_eV_per_atom": 3.51, "band_gap_eV": 0.22, "gap_is_direct": false, "least_direct_gap_eV": 0.34, "density_g_per_cm3": 8.3, "volume_Å3_per_atom": 31.32, "magnetic_order": "antiferromagnetic", "kind_of_order_is_decided_in_this_method": true, "net_moment_μB_per_formula_unit": 0.0, "formation_energy_with_spin_orbit_eV_per_atom": -0.699, "band_gap_with_spin_orbit_eV": 0.2, "dimensions_of_bonding": 3, "is_polar": false, "nearest_neighbours_Å": {"Ag–Te": 2.76, "Pu–Te": 3.08, "Tl–Te": 3.48}, "neighbours": {"Tl": "8 Te (2 at 3.48, 4 at 3.55 and 2 at 3.83 Å) and 2 Ag at 3.76 Å", "Ag": "4 Te (2 at 2.76 and 2 at 2.80 Å), 4 Pu at 3.65 Å and 2 Tl at 3.76 Å [AgTe₄ tetrahedron, angles 104 to 114°]", "Pu": "6 Te at 3.08 Å and 4 Ag at 3.65 Å [PuTe₆ octahedron, angles 85 to 95°]", "Te1": "2 Ag at 2.80 Å, 2 Pu at 3.08 Å and 2 Tl at 3.48 Å", "Te2": "1 Ag at 2.76 Å, 2 Pu at 3.08 Å and 3 Tl (2 at 3.55 and 1 at 3.83 Å)"}, "lowest_mixture_of_other_formulas": [{"formula": "PuTe2", "space_group": "P4/nmm", "share_of_atoms": 0.5, "formation_energy_eV_per_atom": -1.239, "structure_is_from": "the Materials Project"}, {"formula": "TlAgTe", "space_group": "Pnma", "share_of_atoms": 0.5, "formation_energy_eV_per_atom": -0.243, "structure_is_from": "the Materials Project"}], "energy_above_that_mixture_meV_per_atom": 22}, "notes_on_the_results": {"notes": ["Through its 8 Te, Tl shares faces with 2 Tl, edges with 4 Tl, 3 Ag and 6 Pu, and corners with 4 Ag and 4 Pu. Through its 4 Te, Ag shares edges with 3 Tl and 4 Pu, and corners with 4 Tl and 2 Ag (Ag–Te–Ag 104°). Through its 6 Te, Pu shares edges with 6 Tl, 4 Ag and 2 Pu, and corners with 4 Tl and 2 Pu (Pu–Te–Pu 135°).", "In its magnetic order, a distortion strains the crystal by up to 0.3% and shifts atoms by up to 0.07 Å, which is averaged out in the structure that is given.", "Spin–orbit coupling changes the gap by at most a third, and on average narrows the direct gaps by under a third of the least one, so the bands are taken not to be inverted by it. Its band edges weren't searched for again with spin–orbit coupling, so its gap with that may be too wide.", "In r²SCAN+rVV10, a gap as narrow as this crystal's is often half the real one, or less."]}, "run_times": {"relaxation_and_ground_state": ["The learned potential PET-OMat, first guess at the structure, which DFT may not use (12 atoms): 6 s on 4 vCPUs (AMD EPYC).", "r²SCAN+rVV10 single point (12 atoms, 24 k-points, spin-polarised): 2.6 min on 4 vCPUs (Intel Xeon).", "r²SCAN+rVV10 single point, 13 runs (spin-polarised, light settings): from 32 s (12 atoms, 144 k-points) to 3.8 min (24 atoms, 80 k-points) on 16 vCPUs, summing to 20 min.", "r²SCAN+rVV10 relaxation, 4 runs (spin-polarised): from 3.1 min (12 atoms, 288 k-points, 2 steps) to 21 min (24 atoms, 144 k-points, 2 steps) on 16 vCPUs (Intel Xeon), summing to 47 min.", "r²SCAN+rVV10 single point with band energies, 4 runs (24 atoms, spin-polarised): from 3.8 min (20 k-points, bands at 15 k-points) to 13 min (144 k-points, bands at 10 k-points) on 16 vCPUs, summing to 32 min.", "r²SCAN+rVV10+SOC single point with band energies (24 atoms, 20 k-points, bands at 15 k-points): 55 min on 16 vCPUs (Intel Xeon).", "Together these used 41 vCPU-hours."]}}